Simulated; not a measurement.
{"formula": "KBaPaO4", "space_group": "I4mm", "property": "refractive index and optical absorption", "method": {"name": "r²SCAN by independent particles, moved to HSE06's gap, without excitons, local fields, phonons or spin–orbit coupling", "program": "dft", "known_error": "In our tests on 54 crystals with direct gaps over 1.2 eV, it missed the refractive index measured below the gap by 3% on average, while Abbe numbers were about a quarter too high, and absorption near the edge was often only half the measured."}, "notes": ["If p, d or f levels of Pa form a band edge, spin–orbit coupling mixes them, which can brighten a weak or forbidden transition, though not one that parity forbids, and can shrink the spread between polarisations. r²SCAN misplaces the f levels of Pa, so the transitions from or to them are unreliable.", "The onsets share the error of HSE06's gap. In our three tests on gaps that end in an empty f level, HSE06 without spin–orbit coupling lay 0 to 1.1 eV above the measured optical gap.", "Coordinates of k are in the reciprocal axes of the conventional cell.", "The remaining notes are on the crystal's structure and ground state.", "Few compounds of Pa have been made, so a missing competing phase is likelier than usual.", "Where empty 5f levels set the gap, that in r²SCAN can be far narrower than a hybrid functional's, and we haven't tested it against measurement.", "With spin–orbit coupling a gap in r²SCAN is usually too narrow, so it needn't be nearer the real one than the gap without."], "caution": "Some of these results are doubtful; see the notes after them.", "values": {"refractive_index_at_long_wavelengths": 1.84, "electronic_permittivity": 3.38, "refractive_index_at_589_nm": 1.87, "refractive_index_at_589_nm_by_polarisation": {"across c": 1.84, "along c": 1.91}, "birefringence_at_long_wavelengths": 0.069, "birefringence_at_589_nm": 0.071, "abbe_number": 42, "onset_of_direct_absorption_at_1_per_μm_eV": 5.83, "onset_above_band_gap_eV": 0.64, "onset_of_direct_absorption_at_10_per_μm_eV": 6.22, "direct_absorption_at_589_nm_per_μm": 0, "efficiency_of_an_ideal_solar_cell_0.5_μm_thick_by_direct_absorption_percent": 0.0}, "structure": {"cell": {"a": 4.423, "c": 13.404}, "sites": [["K", "2a", 0, 0, 0], ["Ba", "2a", 0, 0, 0.3013], ["Pa", "2a", 0, 0, 0.6463], ["O", "2a", 0, 0, 0.491], ["O", "2a", 0, 0, 0.8036], ["O", "4b", 0, 0.5, 0.1578]], "relaxed_in": "r²SCAN", "starting_structure": "a calculated one from the Alexandria database"}, "ground_state": {"method": "r²SCAN", "program": "dft", "energy_above_hull_meV_per_atom": 0, "magnetic_order": "none"}, "notes_on_the_results": {"notes": ["Every transition is moved up by 1.56 eV, which makes the least direct gap 5.27 eV, as in HSE06. The band gap in HSE06 is 5.19 eV, and without phonons nothing is absorbed between the two.", "The transition across r²SCAN's least direct gap, at the zone-boundary point k = (0, 0, 1), is forbidden or nearly so: its Kane energy 2|p|²/m is under 0.01 eV. The first transition at that point whose mean Kane energy is 1 eV or more lies 2.66 eV higher.", "Direct absorption that is under 1 per μm, but can still matter in a thick piece, begins at the least direct gap of 5.27 eV.", "Some polarisation reaches 1 per μm at 5.50 eV, but from 5.62 to 5.83 eV none does, and only at 5.89 eV do they all. By axis, it is first reached at 5.83 eV across c and 5.50 eV along c. In between, the strongest absorption falls back to 0.38 per μm, at 5.73 eV.", "Up to 12 eV, the mean ε₂, smoothed by 0.1 eV, has peaks of 2.5 at 6.8 eV, 4.1 at 7.7 eV and 6.1 at 9.0 eV.", "Spin–orbit coupling, which is left out, narrows the least direct gap by 0.41 eV, and may move the onsets by as much.", "A weaker band lies below the main absorption, and the onset at 1 per μm may be either's."]}, "run_times": {"this_property": ["HSE06 single point with band energies (7 atoms, 75 k-points, bands at 5 k-points): 44 s on 16 vCPUs (Intel Xeon).", "r²SCAN single point with independent-particle optics (7 atoms, 147 k-points, 72 bands, k·p interpolation between the k-points): 22 s on 4 vCPUs (Intel Xeon).", "r²SCAN single point with independent-particle optics (7 atoms, 147 k-points, 1 k-point for the optics, 32 empty bands): 9 s on 4 vCPUs (Intel Xeon).", "Together these used 14 vCPU-minutes."]}}